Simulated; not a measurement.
{"material": "VRh on α-Ga₂O₃(11-20)", "family": "contacts to zinc oxide and gallium oxide", "design": {"semiconductor": "alpha-Ga2O3", "face": "(11-20)", "contact": "VRh"}, "name": "VRh on α-Ga₂O₃(11-20)", "semiconductor": "alpha-Ga2O3", "semiconductor_face": "(11-20)", "contact": "VRh", "contact_structure": "relaxed from COD 1523175", "contact_space_group": "P4/mmm", "spin": "none, so any magnetic order is left out", "terminating_element": null, "segregated_element": null, "method": "Periodic cells of alternating semiconductor and contact, each with two interfaces and its own orientation of the contact, which takes the strain. The learned potential PET-MAD chose each cell's endings and arrangement. Our DFT code then relaxed all but the semiconductor's middle in r²SCAN (PAW, 480 eV). A barrier joins r²SCAN's Fermi level to the bulk's HSE06 band edges through the electrostatic potential in that middle, with spin–orbit coupling in the valence edge. It and the interface energy are means of the cell's two interfaces. The interface energy is against the bulk semiconductor and a bulk supercell of the strained contact that is free to distort, at the chemical potentials given, which are in the middle of any range that is left free, and against the pure element for any added atoms. That supercell has the area in which the cell was searched, and is at least 8 Å thick. The interface energy with no reservoir has each cell at the potentials that favour it least, of those that the two crystals allow. A relaxation has settled once its forces are under 0.12 eV/Å and the next step promises under 0.03 eV, or once they are under 0.35 eV/Å and two steps have gained under 0.03 eV.", "check_against_measurements": {"summary": "This method failed its comparison with measurements on such contacts. Against published electron barriers of 28 contacts on ZnO and β-Ga₂O₃, it was 0.57 eV off (root mean square), and 0.28 eV too low on average. The difference between two contacts was 0.75 eV off, which is worse than the 0.25 eV of predicting none, as it makes barriers vary with the metal far more than measured ones do. Compounds and interface energies are unchecked. That comparison came before the search was made to favour stoichiometric faces, and a rerun of most of its cases was still worse than predicting none. The calculated gaps of ZnO and β-Ga₂O₃ are only 2.50 and 4.19 eV, against a measured 3.35 (as quoted in Allen's thesis, University of Canterbury, 2008) and 4.88 (as quoted by Mock et al., Physical Review B 96, 245205, 2017), so hole barriers are probably too low. So these values are this method's, and aren't known to be a real contact's.", "properties": {}}, "notes": ["every interface is clean and at 0 K; the search lets the outer 3 to 4 Å of each crystal mix, which for a reactive metal can take up most or all of the contact, as that may be only 11 Å thick", "the search is short and can miss the lowest arrangement, and the barriers have no image lowering or band bending", "the k-mesh is shifted to leave out the zone's centre, so states at a band's very edge aren't sampled; a negative barrier means that the Fermi level lies in the band, and its size is rough", "VASP supplied the band edges' small steps from the k-mesh to the true extrema, and the spin–orbit shift", "in choosing the cells, any more or less O than a stoichiometric face has was priced at whichever end of the semiconductor's range of chemical potentials favours it least"], "caution": "Some of these results are doubtful; see the notes after them.", "electron_barrier_eV": 0.91, "hole_barrier_eV": 3.71, "hse06_band_gap_eV": 4.62, "interface_energy_J_per_m2": -1.05, "interface_energy_with_no_reservoir_J_per_m2": 1.1, "values_are": "means over the cells", "cells_without_a_result": 0, "barrier_standard_error_eV": 0.27, "barrier_standard_error_is": "from the 0.27 eV by which such a contact's cells usually scatter", "chemical_potentials_against_the_elements_eV": {"Ga": -2.59, "O": -1.72, "V": -0.4, "Rh": -0.4}, "cells": [{"contact_face": "(101)", "contact_strains_percent": [5.9, -1.2], "area_angstrom2": 38.7, "formula": "Ga32O54Rh21V21", "electron_barrier_eV": 0.91, "hole_barrier_eV": 3.71, "interface_energy_J_per_m2": -1.05, "k_mesh": [6, 4, 1], "largest_force_eV_per_angstrom": 0.027, "relaxation_settled": true, "thickest_mixed_layer_angstrom": 0.0, "contact_atoms": 42, "contact_atoms_over_3.6_angstrom_from_the_semiconductors": 24, "structure_from_the_learned_potential": {"lattice_angstrom": [[5.325, 0.0, 0.0], [0.659, 7.264, 0.0], [-1.017, -2.346, 36.259]], "species": ["V", "V", "V", "Rh", "Rh", "Rh", "Rh", "Rh", "Rh", "V", "V", "V", "O", "O", "O", "O", "O", "O", "Ga", "Ga", "Ga", "Ga", "O", "O", "O", "O", "O", "O", "Ga", "Ga", "Ga", "Ga", "O", "O", "O", "O", "O", "O", "Ga", "Ga", "Ga", "Ga", "O", "O", "O", "O", "O", "O", "Ga", "Ga", "Ga", "Ga", "O", "O", "O", "O", "O", "O", "Ga", "Ga", "Ga", "Ga", "O", "O", "O", "O", "O", "O", "Ga", "Ga", "Ga", "Ga", "O", "O", "O", "O", "O", "O", "Ga", "Ga", "Ga", "Ga", "O", "O", "O", "O", "O", "O", "Ga", "Ga", "Ga", "Ga", "O", "O", "O", "O", "O", "O", "V", "V", "V", "Rh", "Rh", "Rh", "Rh", "Rh", "Rh", "V", "V", "V", "V", "V", "V", "Rh", "Rh", "Rh", "V", "V", "V", "Rh", "Rh", "Rh", "V", "V", "V", "Rh", "Rh", "Rh"], "cartesian_positions_angstrom": [[4.029, 6.021, -14.025], [5.605, 3.577, -14.023], [1.826, 1.151, -14.018], [1.331, 5.974, -13.659], [4.437, 1.136, -13.656], [2.871, 3.545, -13.654], [4.85, 4.83, -12.038], [3.332, 7.243, -12.007], [1.074, 2.394, -12.011], [5.884, 7.169, -11.394], [2.07, 4.722, -11.375], [3.633, 2.39, -11.362], [2.155, 6.457, -10.493], [3.709, 4.147, -10.444], [5.237, 1.634, -10.436], [2.79, 1.778, -9.694], [1.152, 4.269, -9.568], [5.149, 6.582, -9.524], [4.628, 4.696, -8.827], [1.382, 2.569, -8.72], [4.241, 1.054, -8.705], [1.661, 6.221, -8.655], [4.794, 2.906, -8.029], [0.876, 0.75, -7.99], [3.183, 5.452, -7.814], [0.506, 5.439, -7.243], [2.148, 2.934, -7.007], [3.529, 0.703, -6.991], [4.353, 6.201, -6.236], [4.035, 2.593, -6.245], [1.97, 4.674, -6.215], [1.645, 1.063, -6.218], [3.875, 4.358, -5.508], [2.44, 6.542, -5.512], [5.489, 1.823, -5.278], [2.832, 1.819, -4.737], [1.204, 4.34, -4.504], [5.113, 6.552, -4.514], [1.357, 2.582, -3.738], [4.298, 1.05, -3.738], [4.627, 4.682, -3.738], [1.687, 6.214, -3.738], [0.873, 0.713, -2.982], [4.781, 2.919, -2.982], [3.157, 5.448, -2.76], [5.819, 5.448, -2.225], [3.536, 0.713, -2.003], [2.119, 2.919, -2.003], [4.349, 6.214, -1.246], [1.965, 4.682, -1.246], [1.635, 1.05, -1.246], [4.019, 2.582, -1.246], [3.865, 4.345, -0.489], [2.449, 6.551, -0.489], [5.49, 1.816, -0.267], [2.827, 1.816, 0.267], [1.203, 4.345, 0.489], [5.111, 6.551, 0.489], [1.357, 2.582, 1.246], [4.298, 1.05, 1.246], [4.627, 4.682, 1.246], [1.687, 6.214, 1.246], [0.873, 0.713, 2.003], [4.781, 2.919, 2.003], [3.157, 5.448, 2.225], [0.494, 5.448, 2.76], [3.536, 0.713, 2.982], [2.119, 2.919, 2.982], [4.349, 6.214, 3.738], [1.965, 4.682, 3.738], [1.635, 1.05, 3.738], [4.019, 2.582, 3.738], [3.865, 4.345, 4.521], [2.45, 6.555, 4.514], [5.487, 1.813, 4.742], [2.822, 1.815, 5.279], [1.206, 4.361, 5.508], [5.096, 6.541, 5.508], [1.344, 2.58, 6.219], [1.677, 6.225, 6.221], [4.276, 1.043, 6.248], [4.621, 4.699, 6.241], [4.784, 2.932, 6.992], [0.842, 0.708, 6.998], [3.145, 5.466, 7.241], [5.797, 5.437, 7.825], [2.126, 2.886, 7.987], [3.518, 0.72, 8.032], [1.998, 4.677, 8.66], [4.079, 2.577, 8.707], [1.61, 1.066, 8.713], [4.35, 6.198, 8.835], [3.835, 4.31, 9.525], [2.496, 6.634, 9.562], [0.206, 1.852, 9.689], [3.093, 2.004, 10.447], [5.272, 6.751, 10.45], [1.509, 4.441, 10.502], [4.71, 1.252, 11.362], [1.596, 6.191, 11.373], [3.111, 3.738, 11.394], [1.945, 1.244, 12.033], [0.341, 3.67, 12.032], [4.145, 6.077, 12.06], [0.146, 0.095, 13.69], [3.902, 2.511, 13.688], [2.343, 4.933, 13.697], [1.231, 2.511, 14.06], [2.79, 0.093, 14.081], [5.016, 4.926, 14.076], [2.092, 6.47, 15.84], [3.65, 4.062, 15.828], [5.197, 1.648, 15.826], [4.802, 6.512, 16.146], [1.031, 4.081, 16.152], [2.592, 1.674, 16.15], [0.19, 5.268, 18.3], [1.751, 2.819, 18.306], [3.295, 0.419, 18.307], [2.906, 5.297, 17.999], [4.464, 2.874, 17.998], [0.683, 0.451, 17.99], [4.276, 4.49, 20.271], [0.528, 2.035, 20.267], [2.724, 6.894, 20.268], [1.597, 4.453, 20.266], [3.17, 2.046, 20.287], [5.37, 6.88, 20.273]]}, "structure_relaxed_in_r2scan": {"lattice_angstrom": [[5.325, 0.0, 0.0], [0.659, 7.264, 0.0], [-0.978, -2.296, 36.208]], "species": ["V", "V", "V", "Rh", "Rh", "Rh", "Rh", "Rh", "Rh", "V", "V", "V", "O", "O", "O", "O", "O", "O", "Ga", "Ga", "Ga", "Ga", "O", "O", "O", "O", "O", "O", "Ga", "Ga", "Ga", "Ga", "O", "O", "O", "O", "O", "O", "Ga", "Ga", "Ga", "Ga", "O", "O", "O", "O", "O", "O", "Ga", "Ga", "Ga", "Ga", "O", "O", "O", "O", "O", "O", "Ga", "Ga", "Ga", "Ga", "O", "O", "O", "O", "O", "O", "Ga", "Ga", "Ga", "Ga", "O", "O", "O", "O", "O", "O", "Ga", "Ga", "Ga", "Ga", "O", "O", "O", "O", "O", "O", "Ga", "Ga", "Ga", "Ga", "O", "O", "O", "O", "O", "O", "V", "V", "V", "Rh", "Rh", "Rh", "Rh", "Rh", "Rh", "V", "V", "V", "V", "V", "V", "Rh", "Rh", "Rh", "V", "V", "V", "Rh", "Rh", "Rh", "V", "V", "V", "Rh", "Rh", "Rh"], "cartesian_positions_angstrom": [[4.0, 5.994, -14.004], [5.55, 3.547, -14.009], [1.798, 1.136, -13.989], [1.337, 5.978, -13.651], [4.443, 1.135, -13.654], [2.874, 3.554, -13.641], [4.871, 4.845, -12.034], [3.361, 7.262, -11.991], [1.094, 2.415, -12.004], [5.872, 7.169, -11.407], [2.052, 4.725, -11.383], [3.625, 2.372, -11.361], [2.143, 6.458, -10.494], [3.711, 4.145, -10.453], [5.224, 1.629, -10.434], [2.789, 1.791, -9.657], [1.15, 4.275, -9.528], [5.143, 6.578, -9.491], [4.627, 4.698, -8.834], [1.379, 2.568, -8.708], [4.23, 1.051, -8.695], [1.645, 6.208, -8.657], [4.794, 2.912, -8.005], [0.869, 0.739, -7.965], [3.175, 5.447, -7.788], [0.508, 5.434, -7.206], [2.142, 2.922, -6.975], [3.532, 0.705, -6.958], [4.356, 6.194, -6.24], [4.039, 2.59, -6.248], [1.972, 4.673, -6.219], [1.645, 1.052, -6.22], [3.874, 4.348, -5.482], [2.451, 6.54, -5.481], [5.493, 1.819, -5.254], [2.828, 1.818, -4.71], [1.206, 4.344, -4.49], [5.113, 6.548, -4.498], [1.357, 2.582, -3.738], [4.298, 1.05, -3.738], [4.627, 4.682, -3.738], [1.687, 6.214, -3.738], [0.873, 0.713, -2.982], [4.781, 2.919, -2.982], [3.157, 5.448, -2.76], [5.819, 5.448, -2.225], [3.536, 0.713, -2.003], [2.119, 2.919, -2.003], [4.349, 6.214, -1.246], [1.965, 4.682, -1.246], [1.635, 1.05, -1.246], [4.019, 2.582, -1.246], [3.865, 4.345, -0.489], [2.449, 6.551, -0.489], [5.49, 1.816, -0.267], [2.827, 1.816, 0.267], [1.203, 4.345, 0.489], [5.111, 6.551, 0.489], [1.357, 2.582, 1.246], [4.298, 1.05, 1.246], [4.627, 4.682, 1.246], [1.687, 6.214, 1.246], [0.873, 0.713, 2.003], [4.781, 2.919, 2.003], [3.157, 5.448, 2.225], [0.494, 5.448, 2.76], [3.536, 0.713, 2.982], [2.119, 2.919, 2.982], [4.349, 6.214, 3.738], [1.965, 4.682, 3.738], [1.635, 1.05, 3.738], [4.019, 2.582, 3.738], [3.864, 4.347, 4.496], [2.447, 6.551, 4.489], [5.489, 1.814, 4.71], [2.825, 1.813, 5.254], [1.2, 4.355, 5.48], [5.102, 6.547, 5.483], [1.348, 2.58, 6.22], [1.681, 6.221, 6.219], [4.28, 1.041, 6.247], [4.62, 4.702, 6.24], [4.787, 2.926, 6.955], [0.852, 0.709, 6.971], [3.144, 5.462, 7.204], [5.803, 5.449, 7.788], [2.125, 2.892, 7.966], [3.524, 0.72, 8.004], [2.008, 4.688, 8.657], [4.088, 2.58, 8.692], [1.617, 1.063, 8.704], [4.355, 6.198, 8.839], [3.837, 4.318, 9.488], [2.506, 6.619, 9.525], [0.206, 1.839, 9.65], [3.097, 2.004, 10.436], [5.268, 6.75, 10.458], [1.514, 4.438, 10.497], [4.708, 1.266, 11.355], [1.616, 6.174, 11.381], [3.121, 3.731, 11.401], [1.9, 1.224, 12.011], [0.296, 3.639, 12.0], [4.107, 6.056, 12.042], [0.095, 0.059, 13.655], [3.854, 2.479, 13.669], [2.29, 4.897, 13.665], [1.186, 2.491, 14.029], [2.753, 0.076, 14.049], [4.965, 4.898, 14.042], [2.097, 6.48, 15.792], [3.65, 4.055, 15.793], [5.212, 1.636, 15.788], [4.797, 6.508, 16.112], [1.025, 4.085, 16.116], [2.578, 1.666, 16.115], [0.19, 5.27, 18.263], [1.742, 2.851, 18.267], [3.302, 0.426, 18.266], [2.933, 5.313, 17.973], [4.484, 2.888, 17.972], [0.718, 0.47, 17.972], [4.29, 4.499, 20.251], [0.516, 2.078, 20.249], [2.735, 6.92, 20.255], [1.62, 4.494, 20.219], [3.172, 2.07, 20.224], [5.396, 6.909, 20.22]]}}], "notes_on_the_results": {"notes": ["in cell 1 the two interfaces together hold much more O than the semiconductor's formula gives, as the search could add and remove atoms; a real contact with less O to draw on could have another barrier", "at this strain the contact's ideal crystal is unstable, and distorts in the cell as it does in the bulk; the interface energy is rough, since a thin film needn't distort just as that bulk does, and each 0.03 eV an atom between them is worth about 0.3 J/m², or 25% of the interface energy", "a negative interface energy may mean that the two crystals gain by reacting, or may come from where a free chemical potential was put in its range. The barrier is that of the arrangements found, and another search could give a different one", "the search could add or remove atoms at the chemical potentials given, as if from a reservoir, and the interface energy includes what that gained; had the two crystals been their only source, with pure elements left over, the same cells would give 1.10 J/m², or less if those elements reacted in turn"]}, "run_times": ["structure search with the learned potential PET-MAD, 2 runs (124 to 128 atoms): 613 to 620 s each on 16 vCPUs (AMD EPYC).", "r²SCAN relaxation in our DFT code (128 atoms): 321 s on 16 vCPUs (Intel Xeon).", "r²SCAN single point in our DFT code (128 atoms): 498 s on 16 vCPUs (Intel Xeon).", "relaxation of the strained bulk contact with the learned potential PET-MAD (2 atoms): 16 s on 4 vCPUs (AMD EPYC).", "relaxations of a shaken bulk supercell with the learned potential PET-MAD (24 atoms): 26 s on 16 vCPUs (Intel Xeon).", "r²SCAN relaxation of a bulk supercell of the contact in our DFT code (24 atoms): 18 s on 16 vCPUs (AMD EPYC).", "r²SCAN single point of a bulk supercell of the contact in our DFT code, 2 runs (24 atoms): 37 to 93 s each on 16 vCPUs (Intel Xeon).", "r²SCAN single points of the bulk references in our DFT code (2 atoms): 4 s on 16 vCPUs (AMD EPYC)."]}